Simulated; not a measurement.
{"formula": "Mn3Cr2Te8", "space_group": "P-3m1", "property": "surface energy and work function", "of": {"face": "(1 0 -1 1)", "terminations": ["2 Te, with Mn2Cr at 0.35 Å beneath it as cut", "2 Te, with MnCr at 0.39 Å beneath it as cut"]}, "method": {"name": "r²SCAN+rVV10 on a slab", "program": "dft", "known_error": "In our r²SCAN tests on four faces of Fe and Ni, work functions were 0.25 to 1.0 eV too low, and Fe's mean surface energy matched measurement; other magnets' are untested."}, "notes": ["The slab was started in the crystal's magnetic order, and no other was tried at the face.", "The surface stress is rough: in our test on one face of a metal, it went from 0.8 to 1.9 N/m with the mesh and the thickness.", "The moments are sizes, for each element's outermost atoms, however deep those lie. Each is within a sphere whose radius is about 0.4 of its atom's shortest bond, so a change in that bond at the face changes the value by that alone.", "The cut breaks 4.1 Cr–Te (2.75 to 2.76 Å), 4.1 Mn–Te (2.72 to 2.78 Å) and 1.4 Cr–Cr (3.10 Å) bonds per nm², for the two new faces together.", "The slab's two sides differ, so its energy and stress are their means, and any pair of numbers is in the order of the terminations.", "The slab is bare and stoichiometric. A learned potential (PET-OMat) chose its cut and starting positions, from which r²SCAN+rVV10 relaxed it, with its middle held. A reconstruction may have been missed, and no other thickness was tried.", "The values leave out spin–orbit coupling.", "The remaining notes are on the crystal's structure and ground state.", "r²SCAN+rVV10 can give a metal moments that are too large, or that the real one lacks, and can choose the wrong order."], "values": {"mean_surface_energy_J_per_m2": 0.52, "work_function_eV": [5.05, 5.07], "mean_tensile_surface_stress_averaged_over_directions_N_per_m": 0.8, "outer_atoms_move_out_from_slab_middle_A": [{"Te": 0.03}, {"Te": -0.09}], "moment_within_spheres_of_topmost_atoms_μB": [{"Mn": 3.99, "Cr": 3.63}, {"Mn": 3.88, "Cr": 3.19}], "their_moment_within_spheres_in_the_crystal_μB": [{"Mn": 3.94, "Cr": 3.42}, {"Mn": 3.94, "Cr": 3.21}]}, "structure": {"cell": {"a": 7.948, "c": 6.199}, "sites": [["Mn", "3e", 0.5, 0, 0], ["Cr", "1a", 0, 0, 0], ["Cr", "1b", 0, 0, 0.5], ["Te", "2d", "1/3", "2/3", 0.2356], ["Te", "6i", 0.1654, 0.8346, 0.7499]], "relaxed_in": "r²SCAN+rVV10", "starting_structure": "a calculated one, made by putting other elements into a structure from the Materials Project or the Crystallography Open Database and relaxing it with the learned potential PET-OMat", "slab": {"atoms": 39, "thickness_A": 13.8, "surface_cell": {"a": 7.95, "b": 10.08, "gamma": 66.8}}}, "ground_state": {"method": "r²SCAN+rVV10", "program": "dft", "energy_above_hull_meV_per_atom": 10, "magnetic_order": "ferromagnetic"}, "run_times": {"this_property": ["The learned potential PET-OMat, first guess at the structure, which DFT may not use (13 atoms): 9 s on 4 vCPUs (Intel Xeon).", "The learned potential PET-OMat, screening and relaxations of candidate slabs, 3 runs (at most 96 atoms): from 64 s (1 face) to 3.1 min (12 faces) on 16 vCPUs (AMD EPYC), summing to 6.2 min.", "r²SCAN+rVV10 relaxation in a fixed cell, 5 runs (spin-polarised, cell with vacuum): from 1.9 min (26 atoms, 25 k-points, 5 steps) to 6.2 min (39 atoms, 25 k-points, 5 steps) on 16 vCPUs (Intel Xeon), summing to 21 min.", "r²SCAN+rVV10 single point, 9 runs (spin-polarised): from 38 s (13 atoms, 539 k-points) to 5.8 min (52 atoms, 28 k-points, cell with vacuum) on 16 vCPUs (Intel Xeon), summing to 28 min.", "Together these used 15 vCPU-hours.", "These runs were for 5 cuts of its faces together."]}}